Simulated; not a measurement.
{"material": "amorphous SiO₂/largely crystalline HfO₂ with an oxide layer of 75% Ag and 25% Mg", "family": "dipole layers between amorphous silica and largely crystalline hafnia", "design": {"dopant": "Mg", "codopant": "Ag", "share": 75}, "added_cations_1e14_per_cm2": {"Ag": 5.44, "Mg": 1.81}, "method": "Learned potentials made this structure. NEP89 quenched the two films, and PET-MAD relaxed them, and then, with every mass set to 25 u, melted the middle of the stack at 5000 K, held it at 3200 K for 4.5 ps, cooled it to 1400 K in 9 ps and then to 100 K, and relaxed it. r²SCAN at 500 eV (PAW, Γ point, dipole correction) then relaxed it for up to 12 steps, towards 0.12 eV/Å. Atoms tagged 0 stayed where the potentials put them, and those tagged 2 moved as one body. The undoped stacks' and crystalline oxides' values were calculated beforehand in the DFT code, with the same PAW files. A threshold shift is the vacuum step of a blank, which is the same stack with a layer of HfO₂, less this stack's.", "check_against_measurements": "This method missed its check: for six elements, differences between mean shifts were 0.32 V off, where 0.25 was allowed and predicting no change gives 0.44. That supports a large change's direction, and not its size. The other quantities are unchecked. No measured shift was compared for Ag.", "limits": "There is no silicon channel, gate metal or fixed charge, and the layer was put at the interface by hand. The potentials have no explicit long-range electrostatics. PET-MAD's energies favour large dipoles more than r²SCAN's do, so it probably exaggerates differences between layers. The slab's free faces can set its gap. The melt's height is fixed by an assumed volume for each oxide, which the added thickness mostly repeats.", "note": "This is one small glass. Its step scatters from glass to glass by 0.6 to 1.2 V, depending on the layer, so only the mean of many is a prediction. A state's shares are as the DFT code divides it among the atoms, and another division would give other shares.", "zero_of_the_shifts": "The blank only adds HfO₂ to HfO₂, which should shift nothing, yet its vacuum step lies 0.26 ± 0.05 V from that of the stack with no layer, for an unknown cause. So the zero of these shifts is unsure by about that much, and those from the blank were mostly more negative than the measured ones.", "threshold_shift_of_all_cells_V": {"mean": -0.831, "standard_error": 0.078, "cells": 123, "mean_from_the_stack_with_no_layer": -0.569}, "r2SCAN": {"vacuum_step_hafnia_less_silica_eV": -1.376, "slab_gap_eV": 1.743, "highest_filled_state_shares": {"Si": 0.03, "O": 0.4, "Hf": 0.0, "Ag": 0.56, "Mg": 0.0}, "lowest_empty_state_shares": {"Si": 0.02, "O": 0.4, "Hf": 0.04, "Ag": 0.53, "Mg": 0.01}, "threshold_shift_V": -0.164, "largest_force_left_eV_per_angstrom": 0.079, "dopants": {"Ag": {"effective_coordination_number": 2.77, "oxygen_bond_angstrom": 2.274, "share_of_its_oxygens_on_Si": 0.71, "share_of_its_oxygens_on_Hf": 0.57}, "Mg": {"effective_coordination_number": 4.83, "oxygen_bond_angstrom": 2.07, "share_of_its_oxygens_on_Si": 0.3, "share_of_its_oxygens_on_Hf": 0.8}}, "Si_O_Si_bridges": 43, "oxygens_on_one_Si": 10, "O_O_bonds": 0}, "structure_from_the_learned_potentials": {"cell_angstrom": [10.5, 10.5, 29.0], "elements": "Si O Si O O O O Si Si Si O Si Si O O O O O Si O O O Si Si O O Si O O Si Si O Si O O O O O Si O O Si O O O O O Si Si O O O O Si Si O O O O O O Si Si O O O O Si O Si O O O Hf Hf O Hf Hf O Hf Hf O O O O O O O O O Hf Hf Hf O O O O O O O Hf Hf Hf Hf O O O O Hf O O O Hf O O Hf O O O O O Hf O O O O O Hf O O O O Hf O Hf Hf Hf Hf O O O O O Hf Ag O Ag O O O Ag Mg O Mg Ag Ag Ag", "tags": "1111100100001101100111010101011000010011100001010010110000011100101110112221112112112111112221111212111212121111121222121121221211121111121112211111111111111", "positions_angstrom": [[6.391, 6.835, 9.936], [0.324, 10.08, 12.351], [1.965, 4.347, 10.99], [2.707, 5.562, 14.917], [7.371, 0.519, 10.195], [4.228, 0.771, 6.302], [3.615, 0.023, 8.657], [10.224, 6.291, 10.469], [8.544, 1.323, 6.418], [1.654, 8.799, 6.923], [7.317, 7.693, 6.4], [6.32, 3.353, 6.455], [7.606, 4.662, 11.274], [7.326, 3.471, 10.211], [10.498, 6.438, 8.844], [6.374, 5.729, 11.143], [8.837, 5.528, 10.74], [3.289, 8.769, 6.754], [4.272, 9.977, 7.272], [6.915, 8.178, 10.624], [5.554, 9.726, 18.015], [8.313, 9.055, 12.585], [1.027, 1.058, 6.134], [5.926, 3.036, 9.496], [3.034, 5.487, 8.319], [5.318, 1.91, 10.531], [7.544, 6.204, 7.042], [10.191, 7.713, 11.264], [8.376, 9.32, 8.283], [6.372, 0.972, 11.363], [7.307, 2.894, 13.74], [3.107, 3.1, 7.429], [0.102, 6.146, 7.264], [7.594, 2.522, 5.87], [7.888, 10.376, 6.003], [10.069, 2.033, 11.493], [9.104, 5.886, 6.735], [1.35, 9.315, 8.464], [1.372, 4.787, 15.303], [9.861, 10.374, 10.012], [0.753, 5.374, 11.304], [2.081, 4.222, 7.964], [1.308, 1.248, 7.739], [0.946, 4.78, 6.956], [2.177, 1.953, 5.356], [2.369, 3.34, 12.138], [8.712, 1.345, 8.063], [6.764, 8.74, 12.144], [7.343, 9.203, 7.003], [6.665, 4.953, 6.462], [7.044, 1.727, 12.62], [1.139, 9.95, 5.876], [5.844, 10.086, 12.034], [4.03, 5.592, 9.544], [8.544, 0.18, 9.187], [5.803, 9.532, 7.394], [6.145, 2.661, 7.933], [0.892, 7.412, 6.614], [7.179, 6.339, 8.621], [7.65, 4.211, 12.822], [1.637, 3.761, 9.481], [0.257, 0.679, 11.088], [2.012, 0.276, 8.851], [4.918, 3.121, 5.618], [3.217, 5.479, 10.938], [10.025, 1.533, 5.774], [1.731, 0.724, 10.367], [9.925, 8.715, 12.512], [4.948, 4.288, 9.452], [3.613, 2.255, 6.128], [4.836, 6.984, 9.505], [6.022, 7.768, 13.214], [2.047, 9.658, 21.795], [9.053, 7.986, 22.926], [0.314, 5.55, 21.317], [0.273, 6.366, 19.433], [9.061, 2.652, 20.667], [5.497, 2.525, 16.662], [9.062, 4.56, 21.823], [6.115, 7.628, 15.252], [5.553, 7.882, 19.16], [7.304, 6.741, 23.054], [5.449, 1.767, 18.727], [9.082, 1.8, 18.754], [5.551, 1.594, 22.5], [1.905, 7.012, 17.42], [7.266, 8.921, 19.612], [7.311, 3.64, 20.292], [6.362, 4.023, 17.523], [3.798, 1.224, 16.654], [3.794, 0.259, 22.333], [7.295, 0.258, 22.344], [5.55, 7.995, 22.919], [3.835, 8.893, 19.618], [3.811, 3.648, 20.299], [0.393, 1.348, 16.685], [2.06, 9.875, 18.115], [3.806, 9.181, 23.636], [9.047, 9.84, 18.078], [9.054, 1.59, 22.516], [0.254, 0.372, 18.58], [2.212, 2.453, 16.777], [3.872, 0.257, 18.592], [3.814, 5.553, 21.316], [3.792, 6.31, 19.143], [2.053, 1.594, 22.498], [9.149, 7.115, 17.39], [2.042, 7.087, 21.119], [7.446, 5.552, 17.43], [3.744, 1.066, 20.495], [0.352, 1.11, 20.511], [7.615, 8.801, 15.468], [2.059, 2.678, 20.719], [5.564, 4.567, 21.813], [7.362, 6.332, 19.338], [0.293, 0.256, 22.343], [5.544, 7.086, 21.113], [3.803, 6.739, 23.056], [3.895, 3.885, 16.719], [0.299, 9.176, 23.644], [1.412, 3.218, 14.948], [7.292, 0.352, 18.559], [7.293, 9.179, 23.644], [5.664, 6.834, 17.347], [2.063, 4.564, 21.814], [0.304, 6.735, 23.062], [7.277, 1.094, 20.5], [7.319, 5.551, 21.315], [0.314, 3.676, 20.24], [5.892, 3.003, 14.603], [9.13, 4.359, 17.479], [5.552, 9.659, 21.784], [3.65, 5.973, 16.961], [7.202, 1.377, 16.81], [0.099, 5.677, 17.6], [9.031, 8.045, 19.248], [5.56, 2.656, 20.683], [2.05, 7.99, 22.924], [1.578, 4.461, 17.017], [0.3, 8.958, 19.619], [2.055, 1.982, 18.701], [9.056, 7.083, 21.118], [9.047, 9.654, 21.798], [2.059, 7.995, 19.204], [4.098, 6.147, 13.06], [10.359, 8.211, 14.009], [2.011, 7.941, 14.742], [7.41, 6.132, 15.462], [0.063, 5.723, 15.418], [4.09, 7.506, 15.577], [0.314, 2.555, 13.314], [9.107, 7.344, 15.32], [8.519, 2.531, 14.739], [8.964, 2.451, 16.775], [0.334, 0.02, 14.894], [4.108, 3.254, 13.324], [8.064, 0.278, 14.831]]}, "structure_after_r2SCAN": {"cell_angstrom": [10.5, 10.5, 29.0], "elements": "Si O Si O O O O Si Si Si O Si Si O O O O O Si O O O Si Si O O Si O O Si Si O Si O O O O O Si O O Si O O O O O Si Si O O O O Si Si O O O O O O Si Si O O O O Si O Si O O O Hf Hf O Hf Hf O Hf Hf O O O O O O O O O Hf Hf Hf O O O O O O O Hf Hf Hf Hf O O O O Hf O O O Hf O O Hf O O O O O Hf O O O O O Hf O O O O Hf O Hf Hf Hf Hf O O O O O Hf Ag O Ag O O O Ag Mg O Mg Ag Ag Ag", "tags": "1111100100001101100111010101011000010011100001010010110000011100101110112221112112112111112221111212111212121111121222121121221211121111121112211111111111111", "positions_angstrom": [[6.36, 6.899, 9.89], [0.275, 10.22, 12.332], [1.956, 4.382, 10.967], [2.667, 5.761, 14.757], [7.374, 0.55, 10.181], [4.228, 0.771, 6.302], [3.615, 0.023, 8.657], [10.249, 6.361, 10.465], [8.544, 1.323, 6.418], [1.654, 8.799, 6.923], [7.317, 7.693, 6.4], [6.32, 3.353, 6.455], [7.605, 4.78, 11.219], [7.356, 3.587, 10.152], [10.498, 6.438, 8.844], [6.348, 5.814, 11.112], [8.818, 5.701, 10.756], [3.289, 8.769, 6.754], [4.272, 9.977, 7.272], [6.852, 8.273, 10.532], [5.494, 9.889, 17.829], [8.305, 9.09, 12.475], [1.027, 1.058, 6.134], [5.953, 3.104, 9.479], [3.034, 5.487, 8.319], [5.353, 1.992, 10.528], [7.544, 6.204, 7.042], [10.289, 7.807, 11.213], [8.376, 9.32, 8.283], [6.396, 1.04, 11.345], [7.332, 3.003, 13.656], [3.107, 3.1, 7.429], [0.102, 6.146, 7.264], [7.594, 2.522, 5.87], [7.888, 10.376, 6.003], [10.048, 2.15, 11.308], [9.104, 5.886, 6.735], [1.35, 9.315, 8.464], [1.34, 4.969, 15.131], [9.867, 10.382, 10.001], [0.733, 5.394, 11.303], [2.081, 4.222, 7.964], [1.308, 1.248, 7.739], [0.946, 4.78, 6.956], [2.177, 1.953, 5.356], [2.38, 3.359, 12.088], [8.712, 1.345, 8.063], [6.744, 8.814, 12.06], [7.343, 9.203, 7.003], [6.665, 4.953, 6.462], [7.107, 1.803, 12.57], [1.139, 9.95, 5.876], [5.843, 10.176, 12.024], [4.027, 5.628, 9.529], [8.544, 0.18, 9.187], [5.803, 9.532, 7.394], [6.145, 2.661, 7.933], [0.892, 7.412, 6.614], [7.179, 6.339, 8.621], [7.673, 4.315, 12.754], [1.623, 3.778, 9.472], [0.244, 0.774, 11.027], [2.012, 0.276, 8.851], [4.918, 3.121, 5.618], [3.195, 5.526, 10.907], [10.025, 1.533, 5.774], [1.737, 0.752, 10.356], [9.925, 8.811, 12.434], [4.961, 4.339, 9.431], [3.613, 2.255, 6.128], [4.809, 7.031, 9.45], [5.987, 7.834, 13.103], [1.992, 9.848, 21.606], [8.998, 8.177, 22.736], [0.259, 5.74, 21.128], [0.218, 6.565, 19.252], [9.008, 2.844, 20.487], [5.453, 2.674, 16.498], [9.008, 4.75, 21.633], [6.06, 7.766, 15.135], [5.493, 8.06, 18.97], [7.249, 6.932, 22.864], [5.392, 1.93, 18.552], [9.02, 1.974, 18.586], [5.496, 1.784, 22.31], [1.841, 7.214, 17.246], [7.209, 9.098, 19.43], [7.256, 3.828, 20.113], [6.36, 4.141, 17.366], [3.744, 1.392, 16.476], [3.739, 0.449, 22.143], [7.24, 0.448, 22.154], [5.496, 8.185, 22.729], [3.779, 9.075, 19.438], [3.761, 3.836, 20.118], [0.361, 1.535, 16.537], [1.996, 10.059, 17.947], [3.751, 9.371, 23.446], [8.996, 10.017, 17.897], [8.999, 1.78, 22.326], [0.197, 0.558, 18.406], [2.178, 2.646, 16.598], [3.809, 0.433, 18.408], [3.759, 5.743, 21.126], [3.728, 6.494, 18.972], [1.998, 1.784, 22.308], [9.107, 7.28, 17.206], [1.987, 7.278, 20.929], [7.402, 5.691, 17.271], [3.685, 1.248, 20.309], [0.302, 1.31, 20.328], [7.546, 8.94, 15.33], [2.007, 2.867, 20.533], [5.509, 4.757, 21.623], [7.318, 6.513, 19.158], [0.238, 0.446, 22.153], [5.489, 7.277, 20.924], [3.748, 6.93, 22.867], [3.88, 4.057, 16.531], [0.244, 9.366, 23.454], [1.366, 3.401, 14.789], [7.234, 0.516, 18.382], [7.238, 9.37, 23.455], [5.613, 6.964, 17.186], [2.008, 4.754, 21.625], [0.249, 6.926, 22.873], [7.22, 1.279, 20.317], [7.264, 5.741, 21.126], [0.259, 3.872, 20.048], [5.902, 3.134, 14.472], [9.105, 4.529, 17.338], [5.498, 9.85, 21.594], [3.57, 6.151, 16.787], [7.148, 1.516, 16.634], [0.057, 5.857, 17.424], [8.98, 8.226, 19.054], [5.508, 2.842, 20.498], [1.995, 8.18, 22.735], [1.58, 4.676, 16.844], [0.238, 9.156, 19.455], [2.025, 2.177, 18.523], [9.001, 7.274, 20.928], [8.992, 9.844, 21.609], [1.993, 8.19, 19.024], [4.078, 6.278, 12.975], [10.341, 8.312, 13.922], [1.987, 8.183, 14.607], [7.354, 6.262, 15.315], [0.009, 5.87, 15.249], [4.022, 7.721, 15.463], [0.168, 2.751, 13.179], [9.044, 7.474, 15.156], [8.54, 2.673, 14.656], [8.927, 2.622, 16.641], [0.438, 0.287, 14.671], [4.124, 3.354, 13.224], [8.134, 0.389, 14.72]]}, "run_times": ["melt and quench of 2 cells with the learned potential PET-MAD, 64 runs (157 atoms): 2,581 to 6,597 s each on 4 vCPUs (AMD EPYC, Intel Xeon).", "r²SCAN relaxation, 125 runs (157 atoms): 120 to 1,118 s each on 16 vCPUs (AMD EPYC, Intel Xeon).", "HSE06 single point, 4 runs (157 atoms): 373 to 488 s each on 16 vCPUs (AMD EPYC)."]}